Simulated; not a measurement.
{"formula": "YNiBC", "space_group": "P4/nmm", "property": "orbital make-up of the electronic states", "method": {"name": "r²SCAN, with Löwdin's projections of the states", "program": "our DFT code", "known_error": "In our tests on 61 crystals, our DFT code and VASP agreed within 0.05 eV on a centre and 1 point on a share nine times in ten, but another choice of orbitals often changes a share by 10 to 60% of itself, and typically moves a centre by 0.1 eV, or by 0.3 for an early metal's d and 0.7 for a metal's p."}, "notes": ["Our DFT code projects the states on free atoms' orbitals, made orthogonal by Löwdin's method, and our own script averages over energy, so counts and shares are approximate.", "A shell's centre is the mean energy of the middle 80% of its filled states, over all its element's atoms, and its marks are the means around their 10% and 90% points. Its count includes its share of the bonds, so a formally empty shell has one too.", "Energies are from the Fermi level, and states are counted down to −12 eV, or −17 for Y 4d, B 2p and C 2p. A shell may have gaps between its marks, so its centre is a mean and needn't be a level. Weight in a distant band can pull a mark far out, and the centre too.", "Densities of states are of both spins, and are converged to about 5%, except beside narrow peaks and in dips. Those at the Fermi level are averaged over about 0.1 eV, so beside a steep edge they take in its tail.", "The rest of the states lies in shells that aren't named, such as most elements' outer s, or in no orbital, as between the atoms. Most metals' empty p shells aren't projected on, so their neighbours' counts and shares take in part of that weight.", "The d shell of Y is wide enough to take in part of the neighbours' states, so its weight in the filled states and at the Fermi level can be too high."], "values": {"filled_shells": {"Y 4d": {"electrons_per_atom": 1.9, "centre_eV": null, "lower_mark_eV": null, "upper_mark_eV": -1.0}, "Ni 3d": {"electrons_per_atom": 8.8, "centre_eV": -2.36, "lower_mark_eV": -4.4, "upper_mark_eV": -1.2}, "B 2p": {"electrons_per_atom": 2.6, "centre_eV": null, "lower_mark_eV": null, "upper_mark_eV": -2.3}, "C 2p": {"electrons_per_atom": 3.3, "centre_eV": -2.87, "lower_mark_eV": -5.9, "upper_mark_eV": -1.1}}, "states_at_the_fermi_level_per_eV_per_atom": 0.17, "mean_states_per_eV_per_atom_in_ranges_from_the_fermi_level": {"−1.5 to 0 eV": 0.53, "−0.3 to 0 eV": 0.13, "0 to 0.3 eV": 0.22, "0 to 1.5 eV": 0.29}, "shares_at_the_fermi_level_percent": {"Ni 3d": 32, "Y 4d": 30, "B 2p": 15, "C 2p": 12, "the rest": 10}, "states_at_the_fermi_level_per_eV_per_atom_of_its_element": {"Y 4d": 0.2, "Ni 3d": 0.21, "B 2p": 0.1, "C 2p": 0.082}}, "structure": {"origin_choice": 2, "cell": {"a": 3.574, "c": 7.537}, "sites": [["Y", "2c", 0.25, 0.25, 0.3343], ["Ni", "2a", 0.75, 0.25, 0], ["B", "2c", 0.25, 0.25, 0.8562], ["C", "2c", 0.25, 0.25, 0.6582]], "relaxed_in": "r²SCAN", "starting_structure": "a calculated one from the Materials Project"}, "ground_state": {"method": "r²SCAN", "program": "our DFT code", "energy_above_hull_meV_per_atom": 0, "magnetic_order": "none"}, "notes_on_the_results": {"notes": ["Part of Y 4d lies far down, among the s bands, which pull its lower mark down to −9.9 eV, and can pull its centre too, which comes out at −3.39 eV, so neither is given as a value.", "Part of B 2p lies far down, among the s bands, which pull its lower mark down to −9.1 eV, and can pull its centre too, which comes out at −4.68 eV, so neither is given as a value.", "Within 1.5 eV of the Fermi level the density of states, per eV and atom and averaged over about 0.1 eV, is highest (1.84) at the lower end of that range. Within 1.5 eV of the Fermi level it is lowest (0.12) at −0.25 eV."]}, "run_times": {"this_property": ["Our DFT code, r²SCAN single point with density of states (8 atoms, 500 k-points, 2,916-point k-mesh for the density of states): 25 s on 4 vCPUs (AMD EPYC)."]}}